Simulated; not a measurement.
{"formula": "Bi6US12", "space_group": "R-3", "property": "electric field gradients and quadrupole couplings", "method": {"name": "r²SCAN+rVV10", "program": "dft", "known_error": "In our tests on 74 crystals, 83 quadrupole couplings of various elements lay typically 10% from the measured ones, and within 25% four times in five, though small ones can be far off."}, "notes": ["The gradients are for atoms at rest. Vzz is the tensor's principal value of largest size. A coupling is the size of eQVzz/h, for the isotope's tabulated quadrupole moment Q (Stone, IAEA, INDC(NDS)-0833, 2021, and for Bi arXiv:2503.19488). A site's number counts its element's sites in the structure's order. The gradients are calculated with harder PAW data than usual, which can change the gradients at elements other than Bi by about a tenth.", "Spin–orbit coupling is left out, which can move the gradients at and beside Bi and U. In our tests it moved some heavy elements' by next to nothing, and Bi's in Bi₂Se₃ by over half.", "The remaining notes are on the crystal's structure and ground state.", "Without spin–orbit coupling, the gap in r²SCAN+rVV10 of a compound of Pb, Bi or Po can be far wider than the real one, as it is in PbTe and Bi₂Te₃.", "With spin–orbit coupling a gap in r²SCAN+rVV10 is usually too narrow, so it needn't be nearer the real one than the gap without."], "structure": {"cell": {"a": 12.247, "c": 11.308}, "sites": [["Bi", "18f", 0.0405, 0.2579, 0.6358], ["U", "3a", 0, 0, 0], ["S", "18f", 0.0331, 0.2121, 0.3891], ["S", "18f", 0.0389, 0.1916, 0.8775]], "relaxed_in": "r²SCAN+rVV10", "starting_structure": "a calculated one from the Alexandria database"}, "values": {"sites": {"Bi": {"Vzz_1e21_V_per_m2": -8.04, "asymmetry": 0.74, "Vzz_axis": "towards a neighbouring S", "isotope": "209Bi", "quadrupole_coupling_size_MHz": 82.0, "highest_NQR_line_MHz": 13.0}, "U": {"Vzz_1e21_V_per_m2": 9.99, "asymmetry": 0.0}, "S1": {"Vzz_1e21_V_per_m2": 5.22, "asymmetry": 0.42, "isotope": "33S", "quadrupole_coupling_size_MHz": 8.75, "highest_NQR_line_MHz": 4.51}, "S2": {"Vzz_1e21_V_per_m2": -3.17, "asymmetry": 0.62, "isotope": "33S", "quadrupole_coupling_size_MHz": 5.32, "highest_NQR_line_MHz": 2.83}}}, "ground_state": {"method": "r²SCAN+rVV10", "program": "dft", "energy_above_hull_meV_per_atom": 105, "magnetic_order": "none"}, "notes_on_the_results": {"notes": ["By Löwdin's projections, Bi's p orbital along the axis of Vzz holds 0.71 electrons, and the two across it 0.69 each on average. These counts move charge from anions to cations, so they compare only between sites with like neighbours, and to about 0.03 electron. In our tests an imbalance of under 0.2 electron followed the gradient poorly."]}, "run_times": {"this_property": ["r²SCAN+rVV10 single point with electric field gradients (19 atoms, 100 k-points, 800 eV cutoff): 40 s on 16 vCPUs (Intel Xeon).", "r²SCAN+rVV10 single point (19 atoms, 100 k-points): 23 s on 16 vCPUs (Intel Xeon).", "Together these used 17 vCPU-minutes."]}}